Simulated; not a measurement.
{"formula": "AmIrIn", "space_group": "P-62m", "property": "Bader charges", "method": {"name": "r²SCAN, with Bader's analysis of the density", "program": "our DFT code", "known_error": "In our tests on over 100 crystals, our DFT code's and VASP's mean charges of an element differed by 0.01 e in the median, and by about 0.3 e at most, in perchlorates, where our DFT code's match a calculation with all the electrons."}, "notes": ["A Bader charge is not an oxidation state: in a salt it's usually smaller, and in an alloy it also counts how the atoms share the space.", "Our own script averages the atoms' charges, and gives any maximum of the density on a bond between two like atoms of a non-metal or metalloid to those atoms.", "Electrons between the atoms, as in an electride, count as an atom's unless the density has a maximum there.", "The values leave out spin–orbit coupling.", "The remaining notes are on the crystal's structure and ground state.", "Nearly all the compounds of Am from which the hull is built are copies of like elements' compounds, so a missing competing phase is likelier than usual.", "A partly filled 5f shell has several states in r²SCAN, and a calculation can end in one that is up to 0.1 eV per atom above the lowest, with another gap and another ranking of the magnetic orders. In our tests, r²SCAN's volumes for metals with moments on americium ran from 4 to 15% too large. In our tests against measurement, r²SCAN bound trivalent americium too weakly, by about 0.8 eV for each Am atom, and tetravalent by 0.4. So it can make americium divalent where it really isn't.", "The ground state's moments on americium are the spins alone, without the orbital moments that spin–orbit coupling brings. In trivalent americium, the usual kind, the orbital moment cancels the spin, so americium may really have no moment.", "DFT can miss strong correlation in the 5f bands of americium, so the real states at the Fermi level may be quite different.", "r²SCAN can give a metal moments that are too large, or that the real one lacks, and can choose the wrong order."], "caution": "The crystal's structure or ground state is in some doubt; see the notes after the results.", "values": {"mean_charges_e": {"Am": 1.21, "Ir": -1.52, "In": 0.31}, "mean_basin_volumes_Å3": {"Am": 20.9, "Ir": 25.6, "In": 19.3}}, "structure": {"cell": {"a": 7.424, "c": 4.133}, "sites": [["Am", "3f", 0.4132, 0, 0], ["Ir", "1a", 0, 0, 0], ["Ir", "2d", "1/3", "2/3", 0.5], ["In", "3g", 0.7492, 0, 0.5]], "relaxed_in": "r²SCAN", "starting_structure": "a calculated one, made by putting other elements into a structure from the Materials Project or the Crystallography Open Database, with its cell estimated from like compounds, by learned potentials and a fit to DFT's volumes"}, "ground_state": {"method": "r²SCAN", "program": "our DFT code", "energy_above_hull_meV_per_atom": 0, "magnetic_order": "antiferromagnetic", "kind_of_order_is_decided_in_this_method": false}, "notes_on_the_results": {"notes": ["The remaining notes are on the crystal's structure and ground state.", "The magnetic order is undecided, since the lowest states are too close to rank with confidence.", "Spin–orbit coupling takes the ground state's density of states at the Fermi level from 0.79 to 1.05 per eV per atom. So large a change may come from a sharp peak, and is then unreliable."]}, "run_times": {"this_property": ["Our DFT code, r²SCAN single point with Bader charges (18 atoms, 288 k-points, spin-polarised): 3.3 min on 16 vCPUs (Intel Xeon)."]}}